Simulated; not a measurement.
{"film": "amorphous InGaZnO₄ (cooled at 3 K/ps)", "defect": "one added H", "method": "Plane-wave PAW DFT in VASP 6.6.1, with the potentials In_d, Ga_d_GW, Zn, O and H, at 450 eV, in a periodic amorphous cell of about 72 metal atoms, made self-consistent at the one k-point (¼, ¼, ¼). Each run begins with a rough one in PBEsol, which in a charged cell gives a BRMIX warning, as it starts from neutral atoms. Every run is a single point at a structure that r²SCAN relaxed in our DFT code, in a cell that a learned potential had quenched. A defect's structure is a minimum from a search about one site. It needn't be the lowest there, nor its charge the stable one. The cell has one defect for about 100 O, and a uniform background cancels any charge. Its O are matched to the perfect film's by the least movement, which also names any vacant site, and a distance from the defect is from the nearest of that site and its H. r²SCAN and LAK are meta-GGAs, and HSE06 is a screened hybrid. A shift is a core electron's binding energy, as XPS sees it, less its element's mean in the perfect cell. An initial-state shift has no hole, and is that of the depth of r²SCAN's 1s level, for the metals too. A shift with the hole comes from the cost in total energy of taking an electron from one atom's O 1s, In 3d, Ga 2p or Zn 2p shell and out of the cell, while the valence electrons relax, without spin, and the atoms and the other core electrons are held. That cost less the 1s level's depth is set against its mean over eight O, or two atoms of that metal, drawn at random from the perfect cell, and the difference is added to the initial-state shift. A defect's cell is aligned with the perfect one on the levels of the half of the atoms that lie furthest from the defect. The atoms described are any hydroxyl's O, the nearest metal to any H on metal and, where electrons are trapped, the nearby metal or pair of metals whose spheres gain most s electrons in r²SCAN. Beside an H, those must also match the metals that hold the electrons in our DFT code. If that leaves no O or no metal, the most changed one is added, which is that within 4 Å whose 1s level the defect moves most, up or down. In, Ga and Zn count as bonded to O within 2.65, 2.35 and 2.5 Å, and to H within 2.45, 2.2 and 2.25, and H to O within 1.3.", "film's_making": "The film is modelled by 8 cubic, periodic and stoichiometric cells of 168 atoms, with no surface and no hydrogen of their own. A learned potential cooled each from a melt, at 3 K/ps from 1,900 to 700 K, at no pressure. r²SCAN relaxed the cells to zero pressure, though a cube keeps a shear stress of about 1 GPa, and aged them: it put a vacancy (neutral, and +2) or a proton at each O, or a hydride beside each metal atom, relaxed, undid that and relaxed again, and kept any form that was over 0.04 eV lower with no O–O or metal–metal bond. A wider search can still find lower ones. A sputtered or ALD film isn't made so, and its structure may differ.", "known_errors": "An initial-state shift can have the wrong sign beside a defect: in our first 450 or so defects, r²SCAN's hole added 0.4 to 1.0 eV at a hydroxyl, and took 0.3 to 1.0 eV from a metal with trapped electrons, 0.2 ± 0.1 from a hydride's metal and 0.1 ± 0.2 from an O beside a vacancy. Beside a charged defect that was alone, with no free carriers, the shifts would be roughly 0.2 eV higher for each positive charge and lower for each negative one, which can be 100% of them, and that isn't added. The few drawn atoms leave the zero of the shifts with a hole unsure by about 0.04 eV, or 8% of a shift of 0.5 eV. In five defects' cells, a cutoff of 600 eV or four k-points moved r²SCAN's shifts by at most 0.01 eV, or 2% of their mean size. Between gases, such shifts were within about 5% of those of PySCF with all electrons, though each metal had only two or three gases. No larger cell was tried, and no second code has repeated a film.", "lab_check": "Against hydroxyls' measured O 1s shifts in eight crystalline hydroxides and oxyhydroxides, r²SCAN's were 14% (0.16 eV) off on average, mostly too small, which passes our bar of 25%. LAK's and HSE06's were 12% off. In amorphous InGaZnO₄, ZnGa₂O₄ and ZnAl₂O₄, seven separations of O 1s from a metal's line, less the same in that metal's own oxide, were 92% (0.23 eV) off in r²SCAN, which misses that bar, though the sources themselves scatter by 0.1 to 0.3 eV. The shifts of metal–metal bonds in GaSe and InSe had the right sign and were 33% too small, but are too few for a test. No shift at a vacancy or a hydride was checked.", "series": "XPS shifts: added H atoms in amorphous InGaZnO₄ (cooled at 3 K/ps)", "cell": {"name": "cell 8, site 156", "atoms_with_no_defect": "In24 Ga24 Zn24 O96", "side_Å": 12.8, "film's_density_g/cm³": 5.88}, "charge": "+1", "hydrogen_is": "a hydroxyl", "atoms_within_4_Å_of_the_defect_or_described_below,_by_their_numbers_in_this_cell,_xyz_in_Å": "H 168: 0.00 0.00 0.00; O 156: 0.49 -0.30 0.78; O 118: -0.33 1.83 -1.20; O 85: -2.35 -0.18 0.32; Zn 69: 1.21 1.42 1.56; In 2: 0.71 0.40 -2.50; In 18: 1.40 -2.22 0.48; In 9: -1.92 1.99 0.19; In 21: -1.41 -0.99 2.18; O 101: 1.73 -1.43 -1.68; Ga 32: -2.44 -0.76 -1.46; O 112: -1.10 -0.58 -2.69; O 131: -0.52 2.28 1.82; O 143: -0.80 -2.81 0.92; O 84: 2.50 1.09 -1.58; O 83: -0.10 0.07 3.55; Ga 36: 3.42 -0.53 -1.14; O 103: 1.88 3.10 0.83; O 126: 2.63 0.52 2.69; Ga 43: 2.53 2.77 -0.84; O 114: 1.84 -2.22 2.61", "atoms": [{"line": "O 1s of atom 156", "is": "a hydroxyl's O", "neighbours_(and_how_many_O_each_metal_has)": "Zn at 2.02 Å (4 O), In at 2.15 Å (6 O), In at 2.46 Å (6 O); H at 0.969 Å", "from_the_defect_Å": 0.97, "in_the_perfect_film": "Zn at 1.97 Å (4 O), In at 2.10 Å (6 O), In at 2.27 Å (5 O), In at 2.45 Å (6 O)", "moved_from_there_Å": 0.23, "initial-state_shift_in_r²SCAN_eV": 1.08, "of_which_the_change_from_the_perfect_film_eV": 1.24, "shift_with_the_hole_eV": {"r²SCAN": 1.73, "LAK": 1.88, "HSE06": 1.73}}, {"line": "In 3d of atom 2", "is": "the most changed metal within 4 Å", "neighbours": "O at 2.07, 2.13, 2.19, 2.22, 2.25 and 2.36 Å; nearest metal Ga at 3.17 Å", "from_the_defect_Å": 2.63, "in_the_perfect_film": "O at 2.05, 2.10, 2.11, 2.15 and 2.27 Å; nearest metal Ga at 3.08 Å", "moved_from_there_Å": 0.89, "initial-state_shift_in_r²SCAN_eV": -0.04, "of_which_the_change_from_the_perfect_film_eV": 0.22, "shift_with_the_hole_eV": {"r²SCAN": -0.05, "LAK": -0.05, "HSE06": -0.08}}], "other_atoms_within_4_Å": {"columns": "the atom (and its neighbours), its distance from the defect in Å, its initial-state shift in r²SCAN, and the change in that from the perfect film, in eV", "rows": ["O 118 (In3) 2.21 -0.53 -0.02", "O 85 (In3Ga) 2.38 0.36 -0.03", "Zn 69 (4 O) 2.43 0.03 0.15", "In 18 (6 O) 2.66 0.22 0.18", "In 9 (6 O) 2.77 -0.48 0.05", "In 21 (6 O) 2.78 0.40 0.03", "O 101 (In2Ga2) 2.80 -0.17 0.02", "Ga 32 (4 O) 2.94 -0.10 0.01", "O 112 (InGaZn) 2.96 -0.22 -0.18", "O 131 (In2Zn2) 2.96 -0.47 0.11", "O 143 (In2GaZn) 3.06 0.16 0.07", "O 84 (InGa2) 3.15 0.24 0.04", "O 83 (In2Ga) 3.55 -0.14 0.02", "Ga 36 (5 O) 3.65 0.03 0.01", "O 103 (GaZn3) 3.72 -0.21 0.06", "O 126 (Ga2Zn) 3.80 0.10 0.08", "Ga 43 (4 O) 3.84 -0.04 0.02", "O 114 (In2Ga) 3.89 0.20 0.01"]}, "initial-state_shifts_in_r²SCAN_of_the_cell's_95_O_other_than_a_hydroxyl's": {"mean_change_from_the_perfect_film_of_the_11_within_4_Å_eV": 0.02, "greatest_eV": {"here": 0.84, "at_the_same_sites_in_the_perfect_film": 0.76}, "number_over_+0.8_eV": {"here": 2, "at_the_same_sites_in_the_perfect_film": 0}}, "rough_addition_to_the_shifts_beside_the_defect_if_it_were_alone,_with_no_background_or_free_carriers,_as_a_point_charge_in_the_film's_calculated_static_permittivity_eV": 0.2, "mean_seconds_for_one_hole_on_16_vCPUs,_with_the_last_two_starting_from_r²SCAN's_orbitals": {"the start in PBEsol": 254, "r²SCAN": 430, "LAK": 496, "HSE06": 2763}, "run_times": ["r²SCAN ground state, with core levels and field gradients, in VASP, 2 runs (168 to 169 atoms): 616 to 799 s each on 16 vCPUs (AMD EPYC, Intel Xeon).", "single points with a core hole in r²SCAN, then LAK, then HSE06, in VASP, 2 runs (169 atoms): 3,592 to 4,298 s each on 16 vCPUs (Intel Xeon).", "LAK ground state, with core levels and field gradients, in VASP (169 atoms): 586 s on 16 vCPUs (AMD EPYC).", "HSE06 ground state, with core levels and field gradients, in VASP (169 atoms): 3,978 s on 16 vCPUs (AMD EPYC)."]}